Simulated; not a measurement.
{"formula": "Ba(BrO3)2·H2O", "space_group": "C2/c", "property": "Seebeck coefficient against doping and temperature", "of": {"carriers": "holes"}, "method": {"name": "Boltzmann equation at a constant relaxation time, on r²SCAN's bands with spin–orbit coupling", "program": "The DFT code and BoltzTraP2 26.3.1", "known_error": "In our only tests with gaps over 1 eV in r²SCAN, on three oxides and TiCoSb, whose gaps reach 2.2 eV, it fell short of all 14 measured coefficients, typically by a third."}, "notes": ["BoltzTraP2 interpolated the bands from 195 k-points that symmetry leaves distinct, and misses further points near the edges by about 1 meV.", "Each mass is that of one parabolic band with as many holes and the same conductivity or Seebeck coefficient.", "While one sign of carrier conducts, the coefficient depends on how the relaxation time changes with energy, and not on its length. The second set of values has scattering in proportion to the density of states, which in doped crystals missed measurements by more, nearly always falling short, and sometimes had the wrong sign.", "Doping only moves the Fermi level in the static crystal's bands, which is crude at 10²¹ per cm³. Phonon drag and polarons are left out, and whether the crystal can be so doped or so heated isn't calculated.", "The remaining notes are on the crystal's structure and ground state.", "The gap in r²SCAN is typically 20 to 30% too narrow, by our tests."], "caution": "Some of these results are doubtful; see the notes after them.", "values": {"net_doping_per_cm3": [1e+18, 1e+19, 1e+20, 1e+21], "seebeck_coefficient_microvolt_per_K": {"300 K": [759, 561, 362, 163], "600 K": [802, 603, 404, 204], "900 K": [827, 629, 430, 230]}, "seebeck_coefficient_with_scattering_by_density_of_states_microvolt_per_K": {"300 K": [735, 536, 338, 140], "600 K": [788, 589, 391, 192], "900 K": [817, 619, 420, 221]}, "seebeck_coefficient_by_axis_microvolt_per_K": {"best conducting": {"300 K": [756, 558, 359, 159], "600 K": [797, 598, 400, 199], "900 K": [822, 623, 425, 224]}, "second": {"300 K": [770, 571, 373, 173], "600 K": [810, 612, 413, 212], "900 K": [832, 633, 435, 234]}, "third": {"300 K": [766, 568, 370, 180], "600 K": [844, 646, 448, 252], "900 K": [895, 697, 499, 302]}}, "conductivity_over_relaxation_time_1e18_per_ohm_m_s": {"300 K": [0.0053, 0.053, 0.53, 4.9], "600 K": [0.0036, 0.036, 0.36, 3.3], "900 K": [0.0026, 0.026, 0.26, 2.4]}, "conductivity_over_relaxation_time_by_axis_1e18_per_ohm_m_s": {"best conducting": {"300 K": [0.012, 0.12, 1.2, 11], "600 K": [0.008, 0.08, 0.79, 7.3], "900 K": [0.0055, 0.055, 0.55, 5.1]}, "second": {"300 K": [0.0034, 0.034, 0.34, 3.3], "600 K": [0.0025, 0.025, 0.25, 2.4], "900 K": [0.0018, 0.018, 0.18, 1.7]}, "third": {"300 K": [0.00047, 0.0047, 0.047, 0.44], "600 K": [0.00039, 0.0039, 0.039, 0.38], "900 K": [0.00036, 0.0036, 0.036, 0.35]}}, "fermi_level_below_the_valence_band_top_eV": {"300 K": [-0.18, -0.12, -0.06, 0.01], "600 K": [-0.4, -0.28, -0.16, -0.03], "900 K": [-0.64, -0.46, -0.28, -0.1]}, "conductivity_mass_in_electron_masses": {"300 K": [5.3, 5.3, 5.3, 5.7], "600 K": [7.7, 7.8, 7.8, 8.4], "900 K": [11, 11, 11, 12]}, "seebeck_mass_in_electron_masses": {"300 K": [7.8, 7.8, 7.7, 6.9], "600 K": [5.4, 5.4, 5.4, 5.0], "900 K": [4.4, 4.4, 4.4, 4.1]}, "highest_power_factor_over_relaxation_time_1e10_W_per_m_K2_s": {"300 K": 13, "600 K": 14, "900 K": 13}, "doping_at_that_power_factor_per_cm3": {"300 K": 8e+20, "600 K": 1e+21, "900 K": 1e+21}, "seebeck_coefficient_at_that_power_factor_microvolt_per_K": {"300 K": 186, "600 K": 204, "900 K": 230}, "gap_of_these_bands_eV": 4.81}, "structure": {"cell": {"a": 12.872, "b": 7.937, "c": 9.061, "beta": 131.64}, "sites": [["Ba", "4e", 0, 0.1404, 0.25], ["H", "8f", 0.0373, 0.2703, 0.8631], ["Br", "8f", 0.1909, 0.4716, 0.6916], ["O", "4e", 0, 0.8003, 0.25], ["O", "8f", 0.1011, 0.3485, 0.105], ["O", "8f", 0.1459, 0.0313, 0.6319], ["O", "8f", 0.189, 0.408, 0.5148]], "relaxed_in": "r²SCAN", "starting_structure": "a measured one from the Crystallography Open Database"}, "ground_state": {"method": "r²SCAN", "program": "dft", "energy_above_hull_meV_per_atom": 98, "magnetic_order": "none"}, "notes_on_the_results": {"notes": ["The holes are so heavy that they may hop rather than move in bands, which the calculation assumes.", "The bands have a gap of 4.81 eV, against a gap of 4.82 eV without spin–orbit coupling.", "Within 0.3 eV of their top, the valence bands have maxima at the zone-boundary point k = (1, 0, 0) (one valley), at the zone-boundary point k = (1, 0, −0.5) (one valley, 0.01 eV lower) and at a point near k = (0.57, 0, −0.02) (2 valleys, 0.18 eV lower). Here k is in the reciprocal axes of the conventional cell. Valleys with a barrier of under 15 meV between them count as one.", "The values without an axis are for grains of all orientations side by side. In so low a symmetry the axes are the conductivity's principal ones, which are found anew at each doping and temperature. It can conduct under 5% as well along the third as it does at best, so the coefficient there is of little use.", "The highest power factor is sought among the dopings of 10¹⁷ to 10²¹ per cm³ that give the coefficient the carriers' own sign, and leave the Fermi level within 0.5 eV of the gap. At 600 and 900 K it is still rising at one of those limits."]}, "run_times": {"this_property": ["r²SCAN+SOC single point with band energies, 2 runs (24 atoms, 3×3×3 k-mesh): 21 s (bands at 35 k-points) and 74 s (bands at 200 k-points) on 16 vCPUs (AMD EPYC).", "BoltzTraP2, band interpolation and Boltzmann transport (24 atoms, 25 bands, 195 irreducible k-points): 5 s on 4 vCPUs (AMD EPYC).", "BoltzTraP2, band interpolation and search for valleys (24 atoms, 25 bands, 195 irreducible k-points): 2 s on 4 vCPUs (AMD EPYC).", "Together these used 26 vCPU-minutes."]}}